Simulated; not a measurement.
{"reaction": "Os(CO)3 → Os(CO)2 + CO", "what": "Loss of CO from tricarbonylosmium as a neutral molecule, in the gas", "ligands": {"CO": "carbonyl"}, "about": "Each species is calculated as one uncharged molecule in vacuum, in its lowest form found, whatever its form in a real solid, liquid or vapour. Molecules are chosen to fill series, and some have never been made.", "series": ["Loss of CO from M(CO)3 as a neutral molecule, in the gas", "Loss of CO from Os(CO)ₙ as a neutral molecule, in the gas"], "method": {"program": "The DFT code, in Gaussian basis sets, with all electrons and scalar relativity (X2C).", "structures": "Shapes, conformers and spins were searched with the learned potential OrbMol-v2. The lowest few of each spin were then relaxed in PBE0-D3(BJ), which also gave the harmonic vibrations. That used x2c-TZVPPall on C and H, and the energies' basis on other atoms.", "energies": "Single points on those structures, each with a search for lower electronic states, in x2c-TZVPPall (quadruple zeta from K on) with added diffuse functions, and with no counterpoise correction. Open shells are unrestricted, and so is a singlet where that lowers it. Each species has the spin that is lowest in ωB97M-V, which is the main method. ωB97M(2) is a double hybrid. Its second-order term can fail badly for a partly filled d shell, above all in the first row.", "CCSD(T)": "On restricted Hartree–Fock orbitals, in x2c-TZVPPall, plus MP2's change on going to x2c-QZVPPall with added diffuse functions. Hf to Hg instead have cc-pwCVTZ-PP and cc-pwCVQZ-PP, with core potentials. The valence is correlated, with any shells just under it, and the rest is frozen. It isn't extrapolated to a complete basis.", "thermal_terms": "An ideal gas at 1 bar, of rigid rotors with PBE0-D3(BJ)'s unscaled harmonic vibrations. The entropy of modes under about 100 cm⁻¹ is damped by Grimme's formula. Only one conformer counts, so entropies and free energies of floppy molecules are rough. All the methods share these terms, and the spin–orbit shift.", "charges_and_bond_orders": "Intrinsic charges and spin populations come from the DFT code's own form of intrinsic atomic orbitals, and bond orders are Wiberg–Mayer indices in similar orbitals.", "spin_orbit_coupling": "Its shift is that of self-consistent two-component PBE0, in a triple-zeta basis with spin–orbit core potentials on heavy atoms. A light degenerate radical has its first-order lowering instead, and a free F, Cl or Br atom has its hydride's shift plus that lowering (an atom's from the DFT code's built-in PBE atom)."}, "check_against_measurements": "On 25 measured binding enthalpies of neutral ligands (mostly CO on transition metals, and amines and ethers on group 13), ωB97M-V is off by a mean of 13 kJ/mol (12%), and misses the marks that were set beforehand. Its changes between like molecules are 52% off, and 23 of the 27 clear ones have the right sign. The other methods' mean errors are PBE0-D3(BJ) 14% (a miss), r²SCAN-D4 17% (a miss), ωB97M(2) 27% (a miss), CCSD(T) 9.9% on 18. CCSD(T)'s leaves out 2 cases with a free Cu atom or opposed spins, withheld by a rule made after this check showed that such values can be far off.", "check_of_the_search": "Of 139 random reactions that were searched again, with 2.5 times the effort and other random starts, 0 of 263 species and 2 of 32 saddles came out over 4 kJ/mol lower. The largest fall in a barrier was 41 kJ/mol (13%). The reaction enthalpies moved by a mean of 0.1 kJ/mol (0.04%). That leaves out 1 whose repeat hadn't ended.", "doubts": ["Some of these results are doubtful; see the notes after them."], "products_less_reactants": {"enthalpy_at_298_K_kJ_per_mol": {"ωB97M-V": 166.6, "PBE0-D3(BJ)": 228.2, "r²SCAN-D4": 254.9, "ωB97M(2)": 211.3, "CCSD(T)": 203.4}, "agreement": "The 5 values agree on its sign. They span 88 kJ/mol, or 53% of ωB97M-V's.", "its_parts_kJ_per_mol": {"ωB97M-V electronic energy": 181.3, "spin–orbit shift": -8.9, "PBE0-D3(BJ) zero-point energy": -10.2, "heating to 298 K": 4.4}, "PBE0-D3(BJ)_entropy_at_298_K_J_per_mol_K": 130, "ωB97M-V_Gibbs_energy_at_1_bar_kJ_per_mol": {"298 K": 128, "500 K": 101, "700 K": 75}, "D3(BJ)_dispersion's_part_of_PBE0's_value_kJ_per_mol": 7.5}, "the_broken_bond_in_PBE0-D3(BJ)": {"ligand": "CO", "distances_Å": {"Os–C": 1.913}, "bond_order": 1.02, "relaxed_force_constant_N_per_m": 299, "ligand's_intrinsic_charge_e": -0.11, "ligand's_Bader_charge_e": -0.24, "electronic_energy_to_part_the_unrelaxed_fragments_kJ_per_mol": 294, "their_relaxation_afterwards_kJ_per_mol": {"the rest": -50, "the ligand": -2}}, "ceilings_on_the_rate": {"method": "A rough ceiling, as no path was searched: the equilibrium constant, times the rate at which the two products would rejoin if every collision of hard spheres 5 Å across did so, and at most kT/h. A barrier to rejoining, a change of spin or the need to line up makes the real rate lower, perhaps by powers of ten. It's the forward rate alone, in the high-pressure limit, so a small molecule at a reactor's pressure can be far slower, and a surface far faster. The rates aren't checked against measurements, and an error of 10 kJ/mol changes one 8-fold at 300 °C. The methods share their entropies, whose error can be tenfold too, and isn't in the spread.", "200 °C": {"log10_of_the_rate_per_s": {"ωB97M-V": -1.7, "PBE0-D3(BJ)": -8.5, "r²SCAN-D4": -11.4, "ωB97M(2)": -6.6, "CCSD(T)": -5.7}, "spread_across_methods_in_powers_of_ten": 9.7, "in_ωB97M-V": {"set_by": "the products' parting", "ΔH_kJ_per_mol": 167, "log10_of_the_prefactor_of_exp(−ΔH/RT)_per_s": 16.7}}, "300 °C": {"log10_of_the_rate_per_s": {"ωB97M-V": 1.5, "PBE0-D3(BJ)": -4.1, "r²SCAN-D4": -6.5, "ωB97M(2)": -2.6, "CCSD(T)": -1.8}, "spread_across_methods_in_powers_of_ten": 8.0, "in_ωB97M-V": {"set_by": "the products' parting", "ΔH_kJ_per_mol": 166, "log10_of_the_prefactor_of_exp(−ΔH/RT)_per_s": 16.7}}, "400 °C": {"log10_of_the_rate_per_s": {"ωB97M-V": 3.7, "PBE0-D3(BJ)": -1.1, "r²SCAN-D4": -3.1, "ωB97M(2)": 0.3, "CCSD(T)": 0.9}, "spread_across_methods_in_powers_of_ten": 6.8, "in_ωB97M-V": {"set_by": "the products' parting", "ΔH_kJ_per_mol": 166, "log10_of_the_prefactor_of_exp(−ΔH/RT)_per_s": 16.6}}}, "species": [{"species": "Os(CO)3", "name": "tricarbonylosmium", "formula": "C3O3Os", "spin": "singlet", "spins_tried": ["singlet", "triplet"], "electronic_energies_of_other_low_spins_over_this_one_kJ_per_mol": {"triplet": {"ωB97M-V": 29.3, "PBE0-D3(BJ)": 36.7, "r²SCAN-D4": 36.2, "ωB97M(2)": 54.4}}, "starts_relaxed": {"by the learned potential": 22, "by DFT, until clearly higher": 11}, "in_PBE0-D3(BJ)": {"bonds_to_the_centre": [{"ligand": "CO", "count": 1, "distances_Å": {"Os–C": 1.805}, "bond_order": 1.48, "relaxed_force_constant_N_per_m": 536, "ligand's_intrinsic_charge_e": 0.02}, {"ligand": "CO", "count": 2, "distances_Å": {"Os–C": 1.913}, "bond_order": 1.02, "relaxed_force_constant_N_per_m": 299, "ligand's_intrinsic_charge_e": -0.11}], "angles_degrees": {"C–Os–C": [90, 147]}, "centre's_charge_e": {"intrinsic": 0.2, "Bader": 0.64}, "dipole_moment_D": 2.67, "highest_filled_level_eV": -6.71, "orbital_gap_eV": 3.27, "zero_point_energy_kJ_per_mol": 66.4, "entropy_at_298_K_J_per_mol_K": 367, "strongest_harmonic_infrared_bands_[cm⁻¹,km/mol]": [[445, 66], [594, 8], [629, 27], [2064, 2966], [2161, 185]], "atoms_Å": "Os 0.000 0.000 0.000; C 0.366 -1.755 -0.202; O 0.605 -2.874 -0.311; C -1.871 -0.387 -0.103; O -2.955 -0.635 -0.368; C 1.599 0.434 -0.957; O 2.444 0.643 -1.698"}}, {"species": "Os(CO)2", "name": "dicarbonylosmium", "formula": "C2O2Os", "spin": "triplet", "⟨S²⟩_in_ωB97M-V": 2.016, "spins_tried": ["singlet", "triplet"], "electronic_energies_of_other_low_spins_over_this_one_kJ_per_mol": {"singlet": {"ωB97M-V": 11.1, "PBE0-D3(BJ)": -24.0, "r²SCAN-D4": -42.5, "ωB97M(2)": -24.9}}, "starts_relaxed": {"by the learned potential": 34, "by DFT, until clearly higher": 10}, "in_PBE0-D3(BJ)": {"bonds_to_the_centre": [{"ligand": "CO", "count": 2, "distances_Å": {"Os–C": 1.926}, "bond_order": 0.95, "relaxed_force_constant_N_per_m": 290, "ligand's_intrinsic_charge_e": -0.05}], "angles_degrees": {"C–Os–C": [180]}, "centre's_charge_e": {"intrinsic": 0.1, "Bader": 0.41}, "centre's_intrinsic_spin_population": 2.13, "dipole_moment_D": 0.0, "highest_filled_level_eV": -6.06, "orbital_gap_eV": 2.91, "zero_point_energy_kJ_per_mol": 42.8, "entropy_at_298_K_J_per_mol_K": 300, "strongest_harmonic_infrared_bands_[cm⁻¹,km/mol]": [[417, 159], [2078, 2539]], "atoms_Å": "Os 0.000 0.000 0.000; C -0.891 1.096 1.310; O -1.416 1.745 2.084; C 0.892 -1.095 -1.310; O 1.420 -1.741 -2.084"}}, {"species": "CO", "name": "carbon monoxide", "formula": "CO", "smiles": "[C-]#[O+]", "spin": "singlet"}], "notes_on_the_results": {"doubts": ["ωB97M-V's reaction energy is 37 kJ/mol below CCSD(T)'s 218 (both electronic), so the main value is unsure.", "Os(CO)2 has a degenerate ground state, whose spin–orbit lowering (about 22 kJ/mol to first order) is treated only roughly, and may be missed in part or wholly. Every method shares that error.", "The methods disagree on the spin of Os(CO)2: the singlet is lower in PBE0-D3(BJ) and r²SCAN-D4 and ωB97M(2). Every value is for the triplet."]}, "run_times": ["search over shapes, conformers and spins, with the learned potential OrbMol-v2, 3 runs (2 to 7 atoms): 11 to 33 s each on 4 vCPUs (AMD EPYC, Intel Xeon).", "PBE0-D3(BJ) relaxations and vibrations, in the DFT code, 3 runs (2 to 7 atoms): 6 to 5,263 s each on 4 vCPUs (AMD EPYC).", "single points in four functionals, with PBE0's charges and bond orders, in the DFT code, 5 runs (2 to 7 atoms): 9 to 409 s each on 4 vCPUs (AMD EPYC).", "PBE0 single points without and with spin–orbit coupling, in the DFT code, 3 runs (2 to 7 atoms): 3 to 70 s each on 4 vCPUs (AMD EPYC).", "CCSD(T) in a triple-zeta basis, and MP2 in a quadruple-zeta one, in the DFT code (7 atoms): 88 s on 16 vCPUs (AMD EPYC).", "CCSD(T) in a triple-zeta basis, and MP2 in a quadruple-zeta one, in the DFT code (5 atoms): 469 s on 8 vCPUs (AMD EPYC).", "CCSD(T) in a triple-zeta basis, and MP2 in a quadruple-zeta one, in the DFT code (2 atoms): 3 s on 4 vCPUs (AMD EPYC).", "PBE0-D3(BJ) single points of the two unrelaxed fragments, in the DFT code (5 atoms): 20 s on 4 vCPUs (AMD EPYC)."]}